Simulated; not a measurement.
{"formula": "CaFe3Si2", "space_group": "P6_3/mmc", "property": "band gap", "method": {"name": "HSE06, without phonons or spin–orbit coupling", "program": "dft", "known_error": "In our tests HSE06 closed several narrow gaps, of up to 0.3 eV, and an optical one of 0.75 eV. A zero can also be false where the real crystal has a lower symmetry."}, "notes": ["The remaining notes are on the crystal's structure and ground state.", "r²SCAN puts the magnetic metals Cr, Fe and Co too low in energy beside many of their compounds, so one that has been made can seem unstable, most of all where that element is among its competing phases.", "r²SCAN can give a metal moments that are too large, or that the real one lacks, and can choose the wrong order."], "caution": "The crystal's structure or ground state is in some doubt; see the notes after the results.", "values": {"band_gap_eV": 0.0}, "structure": {"cell": {"a": 3.957, "c": 13.901}, "sites": [["Ca", "2b", 0, 0, 0.25], ["Fe", "2a", 0, 0, 0], ["Fe", "4f", "1/3", "2/3", 0.068], ["Si", "4f", "1/3", "2/3", 0.6001]], "relaxed_in": "r²SCAN", "starting_structure": "a calculated one from the Alexandria database"}, "ground_state": {"method": "r²SCAN", "program": "dft", "energy_above_hull_meV_per_atom": 16, "band_gap_eV": 0.0, "magnetic_order": "ferromagnetic", "kind_of_order_is_decided_in_this_method": false}, "notes_on_the_results": {"notes": ["Neither spin has a gap at the Fermi level in HSE06.", "The remaining notes are on the crystal's structure and ground state.", "The magnetic order is undecided, since the lowest states are too close to rank with confidence."]}, "run_times": {"this_property": ["HSE06 single point with band energies (12 atoms, 98 k-points, bands at 13 k-points, spin-polarised): 71 s on 16 vCPUs (AMD EPYC).", "HSE06 single point (12 atoms, 98 k-points, spin-polarised): 33 s on 16 vCPUs (AMD EPYC).", "Together these used 28 vCPU-minutes."]}}